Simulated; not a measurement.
{"formula": "MnFe2Zn", "space_group": "P4/mmm", "property": "magnetic ground state among collinear orders", "method": {"name": "r²SCAN", "program": "dft", "known_error": "On metals of V to Ni other than oxides and halides in our tests, it told rightly whether a magnet has a net moment or is an antiferromagnet in 82 of 96, made strong magnets' net moments 14% too large on average, and gave moments to 13 of 22 that have no magnetic order. Its competing phases and elements may have used any of our builds. Put on one zero, their energies agreed within 0.13 meV per atom in nine of ten, but about one magnetic run in fifty ended in another state."}, "notes": ["The moments are spins alone, and a site's is that within a sphere whose radius is about 0.4 of its atom's shortest bond.", "Moments that are too large can reverse the polarisation's sign, as they do in iron.", "r²SCAN puts the magnetic metals Cr, Fe and Co too low in energy beside many of their compounds, so one that has been made can seem unstable, most of all where that element is among its competing phases.", "In our tests r²SCAN made most magnetic metals' net moments too large, a few by over half. A weak moment can be several times too large, and even a large one may not be real."], "caution": "Some of these results are doubtful; see the notes after them.", "structure": {"cell": {"a": 2.547, "c": 7.971}, "sites": [["Mn", "1a", 0, 0, 0], ["Fe", "2h", 0.5, 0.5, 0.2545], ["Zn", "1b", 0, 0, 0.5]], "relaxed_in": "r²SCAN", "starting_structure": "a calculated one from the Alexandria database"}, "values": {"magnetic_order": "ferromagnetic", "kind_of_order_is_decided_in_this_method": true, "net_moment_μB_per_formula_unit": 8.88, "magnetisation_T": 2.0, "site_moments_μB": {"Mn": 3.58, "Fe": 2.81, "Zn": -0.09}, "spin_polarisation_at_fermi_level_percent": -49, "list_of_orders": [{"order": "parallel spins", "energy_meV_per_magnetic_atom": 0}, {"order": "spins opposed in none of the Mn–Mn pairs at 2.55 Å, none of the Fe–Mn pairs at 2.71 Å and all of the Fe–Fe pairs at 3.91 Å", "energy_meV_per_magnetic_atom": 6.6}, {"order": "spins opposed in none of the Mn–Mn pairs at 2.55 Å, half of the Fe–Mn pairs at 2.71 Å and all of the Fe–Fe pairs at 3.91 Å", "energy_meV_per_magnetic_atom": 32}, {"order": "Fe opposed to Mn (spins opposed in none of the Mn–Mn pairs at 2.55 Å, all of the Fe–Mn pairs at 2.71 Å and none of the Fe–Fe pairs at 3.91 Å)", "energy_meV_per_magnetic_atom": 86}, {"order": "spins opposed in all of the Mn–Mn pairs at 2.55 Å, half of the Fe–Mn pairs at 2.71 Å and none of the Fe–Fe pairs at 3.91 Å", "energy_meV_per_magnetic_atom": 248}]}, "ground_state": {"method": "r²SCAN", "program": "dft", "energy_above_hull_meV_per_atom": 129}, "notes_on_the_results": {"notes": ["By their coarse meshes of k-points, the list's energies can be several meV off.", "The polarisation is averaged over about 0.1 eV, and is negative since it favours the minority spin.", "This is the lowest state found from 19 collinear starts. The list's distances and energies, per Mn or Fe atom, are from rougher runs with fewer k-points, on the structure relaxed from parallel spins. With the two compared states relaxed and with the full k-points, the best other state lies 8.3 meV per Mn or Fe atom higher. The list leaves out further states, from +78 up."]}}